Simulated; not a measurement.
{"formula": "CsBiGeTe3", "space_group": "P2_1/m", "property": "band gap", "method": {"name": "HSE06, without phonons or spin–orbit coupling, but for the values that name the coupling", "program": "dft", "known_error": "In our tests on 56 compounds of Tl, Pb or Bi, HSE06 without spin–orbit coupling missed the measured gap by 0.5 eV on average, and was usually too wide."}, "notes": ["HSE06's band edges were sought on its k-mesh, at points where the ground state's bands lie at or near their edges, and where its own levels pointed to a narrower gap. So a place that symmetry doesn't fix is usually taken from those bands, and is only rough.", "The change that spin–orbit coupling makes to the gap is from HSE06 made self-consistent with it.", "In our tests on 16 gaps under 4 eV, HSE06 with the coupling was 0.2 eV narrower than measured on average, and it can be 1 eV narrower in an ionic crystal.", "Coordinates of k are in the reciprocal axes of the conventional cell.", "The remaining notes are on the crystal's structure and ground state.", "The ground state's two gaps alone don't show whether spin–orbit coupling has inverted the bands."], "values": {"band_gap_eV": 1.16, "gap_type": "indirect", "valence_top_at": "near k = (0.03, 0.16, 0.47)", "conduction_bottom_at": "near k = (0, 0, 0.11)", "least_direct_gap_eV": 1.4, "least_direct_gap_at": "Γ", "band_gap_with_spin_orbit_eV": 0.78, "least_direct_gap_with_spin_orbit_eV": 1.01}, "structure": {"cell": {"a": 9.616, "b": 4.301, "c": 12.33, "beta": 113.36}, "sites": [["Cs", "2e", 0.237, 0.25, 0.2874], ["Bi", "2e", 0.6287, 0.25, 0.1573], ["Ge", "2e", 0.1144, 0.25, 0.5478], ["Te", "2e", 0.1135, 0.25, 0.7646], ["Te", "2e", 0.6245, 0.25, 0.9075], ["Te", "2e", 0.6785, 0.25, 0.4274]], "relaxed_in": "r²SCAN+rVV10", "starting_structure": "a calculated one from the Alexandria database"}, "ground_state": {"method": "r²SCAN+rVV10", "program": "dft", "energy_above_hull_meV_per_atom": 21, "band_gap_eV": 0.88, "band_gap_with_spin_orbit_eV": 0.6, "magnetic_order": "none"}, "run_times": {"this_property": ["HSE06 single point with band energies, 2 runs (12 atoms): 23 s (48 k-points, bands at 6 k-points) and 37 s (30 k-points, bands at 7 k-points) on 32 vCPUs (AMD EPYC).", "HSE06 single point with band energies (12 atoms, 15 k-points, bands at 7 k-points): 26 s on 16 vCPUs (Intel Xeon).", "HSE06+SOC single point with band energies (12 atoms, 30 k-points, bands at 4 k-points): 3.0 min on 32 vCPUs (Intel Xeon).", "Together these used 2.3 vCPU-hours."]}}